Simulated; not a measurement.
{"property": "adsorption energy", "adsorbate": "pyridine", "adsorbate_name": "pyridine", "adsorbate_formula": "C5H5N", "surface": "TiN(111), with a full layer of F in the places of the next N", "series": ["Adsorption of pyridine on TiN(111), changing how the surface is ended"], "definition": "The energy of the slab with one adsorbate, less those of the relaxed clean slab and the free adsorbate, so that a negative one means binding. It has no zero-point, thermal or spin–orbit term.", "method": "Plane-wave PAW DFT, with a dipole correction and Gaussian smearing of 0.2 eV, extrapolated to none. r²SCAN+rVV10 relaxed the slabs at a cutoff of 570 eV with a shifted 2×2 mesh, and their energies are single points with a shifted 3×3 mesh. rev-vdW-DF2 and vdW-DF2 each relaxed the lowest structure and its references again, with no search of its own (so a looser form may be lower in it) and with the slab scaled to its own lattice, at 510 eV (570 for vdW-DF2). The free adsorbate is in a box, at Γ with 0.01 eV of smearing, relaxed from a conformer that the learned potential OrbMol chose. The DFT code's cutoffs are the middle of a smooth edge, and its single points have its search for lower electronic states. The slab's runs have no spin.", "slab": "The slab was cut from the bulk crystal, with 7 atomic layers, of which 4 are Ti. The lowest 3 are held at the bulk's places. A held layer of O covers its back. Its cell has 48 Ti, 36 N, 12 F and 12 O, and one adsorbate on one side, which is 1.08 per nm².", "search": "The learned potential PET-MAD with D3 and another learned potential proposed poses from 240 starts and 52 further moves. DFT took a few steps in 10 trials, and went on to relax 4. The search was for the whole molecule, and didn't look for its reactions, whose products may lie much lower. Starts were put in contact, so a barrier may lie between the gas and a structure here.", "known_errors": "This sort of face wasn't checked against measurements. On others r²SCAN+rVV10 mostly bound small adsorbates too strongly, with mean errors of 23% for atoms, radicals and CO on bare metals, 31% for other molecules there and 41% on bare conducting compounds. Against the RPA on its own structures, on Cu, Ru, Mo and TiN, r²SCAN+rVV10 bound molecules more strongly by 0.42 eV on average (44%, in 38 cases), and atoms and radicals by 0.45 eV (12%, in 17). rev-vdW-DF2 did so by 21% and 13%. In 70 random cases, two searches that were at least as thorough as this one differed by over 0.05 eV in five (by up to 1.2 eV, or about 50%), and in a sixth only one of them found a minimum with the molecule whole. So a lower structure is missed in a few per cent or more. In 25 cases, 1.3 to 2 times the area moved the energy by 0.02 eV on average (1%), and 0.19 at most. On ten metallic faces two more held layers moved CO's and O's energies by 0.06 eV on average (2%), and by 0.13 at most.", "notes": ["The full, ordered layer is an idealised ending."], "adsorption_energy_eV": {"r²SCAN+rVV10": -0.46, "rev-vdW-DF2": -0.36, "vdW-DF2": -0.4}, "agreement": "The 3 functionals agree on the sign. They span 0.10 eV, or 22% of r²SCAN+rVV10's value.", "in_r²SCAN+rVV10": {"geometry": {"about": "A bond here is a distance within 0.4 Å of the sum of two covalent radii, or 0.3 Å with H.", "binding": "No atom of it is within bonding distance of the surface, and it has no ordinary hydrogen bond.", "pair_that_comes_nearest_to_a_bond_ang": {"adsorbate N to surface Ti": 3.88}, "height_of_its_lowest_N_over_the_outermost_F_ang": 2.63, "largest_move_in_the_slab_but_for_H_ang": {"F": 0.11}, "shortest_distance_to_its_periodic_images_ang": 5.47}, "parts_of_the_energy_eV": {"straining_the_slab": 0.01, "straining_the_adsorbate": 0.0, "between_its_periodic_images_without_the_slab": -0.01, "joining_the_two_in_those_shapes": -0.46}, "rVV10's_term_within_the_whole_eV": -0.34, "bader_charges_e": {"net_on_the_adsorbate's_atoms": 0.03}, "dipole_of_the_free_adsorbate_debye": 2.27, "work_function_clean_and_covered_eV": [4.33, 4.26], "d_band_centre_of_the_clean_site_from_the_fermi_level_eV": {"Ti": 0.66}, "structure": {"about": "In Å, from the slab's nearest atom, with z along the outward normal.", "cell_ang": [[10.347, 0.0, 0.0], [-5.174, 8.961, 0.0], [0.0, 0.0, 30.0]], "adsorbate": ["C -3.22 2.75 2.74", "C -3.94 1.56 2.72", "C -3.24 0.37 2.63", "N -1.91 0.29 2.58", "C -1.23 1.44 2.61", "C -1.84 2.69 2.69", "H -3.73 3.71 2.79", "H -5.02 1.56 2.75", "H -3.77 -0.58 2.60", "H -0.15 1.36 2.55", "H -1.23 3.59 2.70"], "nearest_atoms_of_the_slab": ["F 0.00 0.00 0.00", "F -2.65 -1.52 -0.05", "F -5.19 -0.04 -0.04", "F 0.00 2.96 -0.04", "F -2.62 1.47 -0.15", "F -5.20 2.99 0.01", "F -2.64 4.47 -0.04", "F 2.54 1.48 -0.04", "F -0.02 5.97 0.01", "F -5.18 5.93 -0.04", "Ti -1.70 -0.08 -1.29"]}}, "as_the_other_functionals_relaxed_it": {"rev-vdW-DF2": {"lattice_longer_by_percent": 0.1, "distance_from_its_N_to_Ti_ang": 4.03}, "vdW-DF2": {"lattice_longer_by_percent": 2.5, "distance_from_its_N_to_Ti_ang": 4.03}}, "orbital_levels_from_the_vacuum_eV": {"about": "An empty level within 1.2 eV of the vacuum is left out.", "r²SCAN+rVV10": {"free_adsorbate": {"highest_filled": -6.22, "lowest_empty": -1.66}}}, "runs_below": "They are those on the slab with its adsorbate, and any that ran out of memory. The references' had like inputs, and are left out with their warnings. The first steps were stopped after six on purpose, which the DFT code can call a failure.", "run_times": ["relaxations with a learned potential, and not DFT (119 atoms): 51 s on one shared H100.", "search for poses with the learned potential PET-MAD-S 1.6.0 and D3 (119 atoms): 1,110 s on 16 vCPUs (Intel Xeon).", "r²SCAN+rVV10 first steps from several poses in the DFT code, 3 runs (119 atoms): 449 to 1,611 s each on 8 vCPUs (AMD EPYC, Intel Xeon).", "r²SCAN+rVV10 relaxation, 4 runs (119 atoms): 125 to 1,333 s each on 8 vCPUs (Intel Xeon).", "run in the DFT code that needed more memory, 2 runs: 696 to 920 s each on 8 vCPUs (AMD EPYC, Intel Xeon).", "r²SCAN+rVV10 single point (119 atoms): 363 s on 16 vCPUs (AMD EPYC).", "r²SCAN+rVV10 single point (119 atoms): 1,145 s on 8 vCPUs (Intel Xeon).", "rev-vdW-DF2 relaxation (119 atoms): 1,306 s on 8 vCPUs (Intel Xeon).", "rev-vdW-DF2 single point (119 atoms): 289 s on 8 vCPUs (Intel Xeon).", "vdW-DF2 relaxation (119 atoms): 1,083 s on 8 vCPUs (Intel Xeon).", "vdW-DF2 single point (119 atoms): 235 s on 8 vCPUs (Intel Xeon)."]}